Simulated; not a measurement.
{"formula": "Ba5(BO3)3F", "space_group": "Pnma", "property": "relaxed structure and ground state", "method": {"name": "r²SCAN", "program": "ABINIT 10.8.3", "in_general": "The crystal is relaxed with density functional theory in ABINIT, a plane-wave PAW code, using r²SCAN, a meta-GGA functional, with spin. DFT starts from a learned potential's guess (PET-MAD or PET-OMat) where that lies near the starting structure, and from the starting structure too where the guess goes far. A few collinear magnetic orders are tried wherever a moment survives, and the relaxation keeps the starting symmetry unless such an order lowers it. All this is at 0 K, for perfectly ordered crystals, without zero-point energy, spin–orbit coupling, a Hubbard U or long-range dispersion forces. ABINIT's PAW files are the JTH set, which was made with PBE.", "caveats": ["With this program's PAW files, the formation energies of some oxides, nitrides and fluorides lay 0.04 to 0.07 eV per atom from another program's in tests."]}, "structure": {"cell": {"a": 7.661, "b": 14.905, "c": 10.347}, "sites": [["Ba", "4c", 0.2129, 0.25, 0.0211], ["Ba", "8d", 0.0259, 0.6103, 0.2523], ["Ba", "8d", 0.2463, 0.1196, 0.3739], ["B", "4c", 0.2211, 0.25, 0.6147], ["B", "8d", 0.1989, 0.0403, 0.06], ["O", "4c", 0.0672, 0.25, 0.5457], ["O", "4c", 0.2192, 0.25, 0.7492], ["O", "4c", 0.3795, 0.25, 0.5511], ["O", "8d", 0.0926, 0.0891, 0.1424], ["O", "8d", 0.2208, 0.0369, 0.6046], ["O", "8d", 0.225, 0.068, 0.9333], ["F", "4c", 0.399, 0.25, 0.2355]], "relaxed_in": "r²SCAN", "starting_structure": "a measured one from the Crystallography Open Database", "before_relaxation": {"space_group": "Pnma", "cell": {"a": 7.608, "b": 14.83, "c": 10.287}, "sites": [["Ba", "4c", 0.2123, 0.25, 0.0207], ["Ba", "8d", 0.0262, 0.6101, 0.2517], ["Ba", "8d", 0.2441, 0.1195, 0.3737], ["B", "4c", 0.2194, 0.25, 0.6147], ["B", "8d", 0.1996, 0.0407, 0.0597], ["O", "4c", 0.0654, 0.25, 0.5461], ["O", "4c", 0.2187, 0.25, 0.7494], ["O", "4c", 0.3794, 0.25, 0.5507], ["O", "8d", 0.0919, 0.0884, 0.1428], ["O", "8d", 0.2193, 0.0373, 0.6052], ["O", "8d", 0.2265, 0.0685, 0.9336], ["F", "4c", 0.3984, 0.25, 0.2351]]}}, "values": {"volume_Å3_per_atom": 16.41, "density_g_per_cm3": 4.96, "formation_energy_eV_per_atom": -3.1, "band_gap_eV": 4.55, "least_direct_gap_eV": 4.55, "magnetic_order": "none"}, "measured": ["Measured at an unlisted temperature: a = 7.608 Å, b = 14.830 Å and c = 10.287 Å (Rashchenko et al., Journal of Applied Crystallography, 2013; COD 2300387). The relaxed volume is 1.8% larger. In the measured cell, the relaxed fractional coordinates put every atom within 0.02 Å of its measured place."], "notes_on_the_results": {"notes": ["Relaxed Ba₅(BO₃)₃F: space group Pnma, 72 atoms in the primitive cell, 16.41 Å³ per atom, 4.96 g/cm³", "Neighbours: Ba1 has 1 F at 2.64 Å and 7 O at 2.66 to 2.86 Å [1 more F at 3.48 Å]. Ba2 has 9 O at 2.64 to 3.22 Å. Ba3 has 2 F at 2.68 and 3.48 Å and 6 O at 2.69 to 2.97 Å [1 more O at 3.64 Å]. B1 and B2 have 3 O at 1.38 to 1.39 Å. O1, O2 and O3 have 1 B at 1.38 to 1.39 Å and 5 Ba at 2.66 to 3.04 Å. O4 has 1 B at 1.39 Å and 4 Ba (3 at 2.70 to 2.86 and 1 at 3.22 Å). O5 has 1 B at 1.38 Å and 3 Ba (1 at 2.64, 1 at 2.69 and 1 at 2.70 Å). O6 has 1 B at 1.39 Å and 4 Ba at 2.75 to 2.87 Å. F has 6 Ba (1 at 2.64, 2 at 2.68 and 3 at 3.48 Å). The shortest Ba–B distance is 3.09 Å and Ba–Ba 3.83 Å.", "Formation energy: −3.100 eV per atom, from bcc Ba (space group Im-3m), α-rhombohedral B (space group R-3m), O₂ molecules and F₂ molecules.", "Magnetism: no moments survive from a start with parallel spins.", "Band gap (r²SCAN): 4.55 eV, direct, at Γ."]}, "run_times": {"this_calculation": ["The learned potential PET-MAD, first guess at the structure, which DFT may not use (72 atoms): 19 s on 4 vCPUs (AMD EPYC).", "ABINIT, r²SCAN single point, 2 runs (72 atoms): 33 min (16 k-points) and 43 min (4 k-points, spin-polarised, light settings) on 16 vCPUs.", "The learned potential PET-OMat, finite-difference Hessian to precondition DFT's relaxation (72 atoms): 19 s on 4 vCPUs (AMD EPYC).", "ABINIT, r²SCAN relaxation (72 atoms, 4 k-points, 5 steps): 2.4 h on 16 vCPUs (AMD EPYC).", "ABINIT, r²SCAN single point with band energies (72 atoms, 12 k-points, bands at 32 k-points): 49 min on 16 vCPUs (Intel Xeon).", "Together these used 72 vCPU-hours."]}}